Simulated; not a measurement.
{"formula": "Rb4AuBr7", "space_group": "C2/m", "property": "Bader charges", "method": {"name": "r²SCAN+rVV10, with Bader's analysis of the density", "program": "our DFT code", "known_error": "In our tests on over 100 crystals, our DFT code's and VASP's mean charges of an element differed by 0.01 e in the median, and by about 0.3 e at most, in perchlorates, where our DFT code's match a calculation with all the electrons."}, "notes": ["Sites are numbered by element in the order of the structure's list, and are given only where an element's atoms differ by 0.05 e or more.", "A Bader charge is not an oxidation state: in a salt it's usually smaller, and in an alloy it also counts how the atoms share the space.", "Our own script averages the atoms' charges, and gives any maximum of the density on a bond between two like atoms of a non-metal or metalloid to those atoms.", "Electrons between the atoms, as in an electride, count as an atom's unless the density has a maximum there.", "The values leave out spin–orbit coupling."], "caution": "The crystal's structure or ground state is in some doubt; see the notes after the results.", "values": {"mean_charges_e": {"Rb": 0.85, "Au": 0.35, "Br": -0.54}, "charges_of_unlike_sites_e": {"Br1": -0.43, "Br2": -0.46, "Br3": -0.38, "Br4": -0.83}, "mean_basin_volumes_Å3": {"Rb": 29.1, "Au": 27.4, "Br": 40.4}}, "structure": {"cell": {"a": 16.941, "b": 5.493, "c": 11.055, "beta": 119.06}, "sites": [["Rb", "4i", 0.2802, 0, 0.7019], ["Rb", "4i", 0.4472, 0, 0.2617], ["Au", "2a", 0, 0, 0], ["Br", "2b", 0, 0.5, 0], ["Br", "4i", 0.0702, 0, 0.2523], ["Br", "4i", 0.2387, 0, 0.9892], ["Br", "4i", 0.3472, 0, 0.4527]], "relaxed_in": "r²SCAN+rVV10", "starting_structure": "a calculated one from the Alexandria database"}, "ground_state": {"method": "r²SCAN+rVV10", "program": "our DFT code", "energy_above_hull_meV_per_atom": 69, "magnetic_order": "none"}, "notes_on_the_results": {"notes": ["The basins leave out 5% of the cell, where the density is under 0.001 electrons per bohr³.", "The remaining notes are on the crystal's structure and ground state.", "The ground state's bands, in r²SCAN+rVV10, touch or overlap only slightly, and that functional can close a real gap."]}, "run_times": {"this_property": ["Our DFT code, r²SCAN+rVV10 single point with Bader charges (12 atoms, 108 k-points): 15 s on 16 vCPUs (Intel Xeon)."]}}